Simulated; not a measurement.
{"formula": "MnZr2S4", "space_group": "Cm", "property": "orbital make-up of the electronic states", "method": {"name": "r²SCAN, with Löwdin's projections of the states", "program": "our DFT code", "known_error": "In our tests on 61 crystals, our DFT code and VASP agreed within 0.05 eV on a centre and 1 point on a share nine times in ten, but another choice of orbitals often changes a share by 10 to 60% of itself, and typically moves a centre by 0.1 eV, or by 0.3 for an early metal's d and 0.7 for a metal's p."}, "notes": ["Our DFT code projects the states on free atoms' orbitals, made orthogonal by Löwdin's method, and our own script averages over energy, so counts and shares are approximate.", "A shell's centre is the mean energy of the middle 80% of its filled states, over all its element's atoms, and its marks are the means around their 10% and 90% points. Its count includes its share of the bonds, so a formally empty shell has one too.", "Energies are from the Fermi level, and states are counted down to −12 eV, or −17 for Zr 4d and S 3p. A shell may have gaps between its marks, so its centre is a mean and needn't be a level. Weight in a distant band can pull a mark far out, and the centre too.", "Densities of states are of both spins, and are converged to about 5%, except beside narrow peaks and in dips. Those at the Fermi level are averaged over about 0.1 eV, so beside a steep edge they take in its tail.", "The rest of the states lies in shells that aren't named, such as most elements' outer s, or in no orbital, as between the atoms. Most metals' empty p shells aren't projected on, so their neighbours' counts and shares take in part of that weight.", "The remaining notes are on the crystal's structure and ground state.", "Without a U, r²SCAN can turn an insulating sulfide or selenide with moments into a metal, as r²SCAN did GaV₄S₈ in our tests, though most such metals had no gap in HSE06 either.", "r²SCAN can give a metal moments that are too large, or that the real one lacks, and can choose the wrong order."], "caution": "The crystal's structure or ground state is in some doubt; see the notes after the results.", "structure": {"cell": {"a": 13.911, "b": 3.722, "c": 6.355, "beta": 117.37}, "sites": [["Mn", "2a", 0, 0, 0], ["Zr", "2a", 0.193, 0, 0.5164], ["Zr", "2a", 0.6915, 0, 0.0423], ["S", "2a", 0.0749, 0, 0.7413], ["S", "2a", 0.3133, 0, 0.3155], ["S", "2a", 0.5649, 0, 0.249], ["S", "2a", 0.8092, 0, 0.8107]], "relaxed_in": "r²SCAN", "starting_structure": "a guess, made by putting other elements into another crystal's structure, and relaxing or resizing it with learned potentials"}, "values": {"filled_shells": {"Mn 3d": {"electrons_per_atom": 5.5, "centre_eV": -3.31, "lower_mark_eV": -5.6, "upper_mark_eV": -1.4}, "Zr 4d": {"electrons_per_atom": 2.8, "centre_eV": null, "lower_mark_eV": null, "upper_mark_eV": -0.6}, "S 3p": {"electrons_per_atom": 4.7, "centre_eV": -4.41, "lower_mark_eV": -6.2, "upper_mark_eV": -2.5}}, "states_at_the_fermi_level_per_eV_per_atom": 0.24, "mean_states_per_eV_per_atom_in_ranges_from_the_fermi_level": {"−1.5 to 0 eV": 0.22, "−0.3 to 0 eV": 0.21, "0 to 0.3 eV": 0.32, "0 to 1.5 eV": 0.57}, "shares_at_the_fermi_level_percent": {"Zr 4d": 61, "Mn 3d": 22, "S 3p": 11, "the rest": 6}, "states_at_the_fermi_level_per_eV_per_atom_of_its_element": {"Mn 3d": 0.37, "Zr 4d": 0.52, "S 3p": 0.047}}, "ground_state": {"method": "r²SCAN", "program": "our DFT code", "energy_above_hull_meV_per_atom": 71, "magnetic_order": "ferrimagnetic", "kind_of_order_is_decided_in_this_method": false}, "notes_on_the_results": {"notes": ["Part of Zr 4d lies far down, among the s bands, which pull its lower mark down to −10.4 eV, and can pull its centre too, which comes out at −4.04 eV, so neither is given as a value.", "Within 1.5 eV of the Fermi level the density of states, per eV and atom and averaged over about 0.1 eV, is highest (0.92) at the upper end of that range. Within 1.5 eV of the Fermi level it is lowest (0.17) at −0.60 eV.", "The remaining notes are on the crystal's structure and ground state.", "Another structure of this formula, one from Alexandria in space group C2/m, lies 40 meV per atom below the crystal.", "The magnetic order is undecided, since the lowest states are too close to rank with confidence."]}, "run_times": {"this_property": ["Our DFT code, r²SCAN single point with density of states (7 atoms, 700 k-points, 3,888-point k-mesh for the density of states, spin-polarised): 2.5 min on 16 vCPUs (AMD EPYC)."]}}